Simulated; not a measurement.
{"material": "amorphous Zn₅₀In₃₉Sn₁₁ oxide", "nominal_atomic_percent": {"In": 16.92, "O": 56.62, "Sn": 4.77, "Zn": 21.69}, "how_its_cells_were_made": "The learned potential PET-MAD-S 1.6 cooled 6 melts of about 98 atoms (starting temperature 2800 to 3500 K) at 61 to 77 K/ps, with its pressure corrected to DFT's, to 45% of their starting temperature, and then to 300 K in a few ps. VASP, in r²SCAN+rVV10 without spin, then relaxed each glass's atoms and volume at 0 K. Springs kept the hot anions from pairing. So fast a quench leaves more disorder than a real glass has, and the composition may really crystallise or unmix.", "cell": "Number 2 of 6. One cell's values scatter about the glass's.", "atoms_in_the_cell": {"In": 18, "O": 57, "Sn": 4, "Zn": 22}, "structure": {"method": "A learned potential's quench, last relaxed in r²SCAN+rVV10 by our DFT code.", "cubic_cell_side_angstrom": 10.809, "positions_angstrom": {"In": [[3.23, 2.64, 7.6], [1.2, 3.26, 2.2], [3.05, 5.1, 4.99], [1.2, 5.22, 10.02], [8.01, 9.88, 8.37], [5.04, 0.0, 9.4], [1.77, 8.66, 4.97], [6.75, 6.03, 4.16], [9.9, 1.15, 1.7], [6.89, 3.18, 1.57], [9.24, 6.7, 10.29], [1.76, 10.08, 2.1], [4.44, 0.98, 1.78], [1.35, 6.82, 2.03], [9.89, 2.62, 9.58], [6.63, 2.77, 9.1], [10.67, 0.49, 7.21], [8.95, 3.26, 4.43]], "O": [[2.87, 8.24, 1.66], [7.21, 4.28, 10.6], [8.78, 7.0, 1.5], [3.42, 10.77, 3.36], [6.56, 0.8, 8.15], [6.82, 8.51, 7.1], [5.09, 4.61, 4.67], [9.57, 0.46, 9.15], [0.55, 7.12, 0.07], [9.86, 3.09, 2.56], [0.42, 8.7, 3.09], [9.47, 6.21, 8.11], [7.24, 2.56, 5.31], [10.04, 4.65, 10.59], [8.15, 1.75, 0.6], [5.6, 7.15, 1.54], [4.52, 10.16, 0.55], [4.26, 5.58, 9.96], [0.88, 1.01, 2.87], [3.9, 8.71, 8.97], [0.38, 2.12, 0.32], [9.95, 4.68, 5.6], [8.55, 7.69, 4.22], [5.21, 2.12, 10.6], [9.05, 10.73, 3.41], [1.68, 10.31, 0.02], [9.54, 8.52, 9.12], [3.97, 1.69, 5.66], [7.16, 6.88, 9.72], [3.22, 0.77, 8.63], [7.25, 5.63, 6.28], [6.39, 10.49, 5.1], [0.9, 9.51, 8.03], [5.59, 7.69, 4.31], [10.24, 1.97, 5.54], [2.62, 6.9, 3.97], [0.07, 5.61, 3.06], [7.24, 9.62, 2.03], [2.46, 3.46, 9.54], [5.99, 1.78, 2.89], [3.53, 9.21, 6.04], [4.22, 6.33, 6.72], [2.24, 4.18, 6.64], [0.27, 7.59, 5.9], [8.85, 10.39, 6.48], [1.64, 6.49, 8.42], [5.13, 3.47, 7.88], [2.16, 4.87, 1.12], [7.75, 4.59, 3.02], [2.91, 2.21, 1.21], [6.77, 9.7, 10.03], [0.68, 2.23, 8.04], [1.27, 10.7, 5.48], [2.14, 3.37, 4.02], [9.73, 9.94, 0.93], [8.46, 3.11, 8.19], [5.15, 4.42, 1.5]], "Sn": [[5.98, 5.84, 0.13], [3.77, 3.78, 0.21], [0.12, 7.62, 7.86], [9.1, 8.74, 2.51]], "Zn": [[7.7, 9.0, 5.41], [2.78, 9.82, 7.75], [2.35, 1.46, 4.47], [5.51, 4.85, 6.68], [5.97, 8.82, 0.8], [3.6, 6.75, 8.47], [5.4, 2.69, 4.71], [7.34, 0.99, 6.33], [1.95, 1.42, 10.16], [10.14, 6.4, 4.67], [4.26, 7.58, 2.93], [5.08, 7.98, 6.2], [10.53, 0.39, 4.45], [7.08, 0.2, 3.4], [9.42, 5.07, 1.89], [3.05, 8.84, 10.65], [8.79, 4.63, 7.13], [7.45, 6.85, 7.81], [7.9, 10.68, 0.39], [10.77, 9.85, 10.02], [0.57, 3.39, 6.24], [4.48, 10.65, 5.13]]}}, "density": {"method": "The volume that VASP's r²SCAN+rVV10 gave after the learned potential's quench.", "known_error": "It was 4% from the measured density (root mean square) in 45 oxide glasses and dense films.", "g_per_cm3": 6.43}, "thermal_conductivity": {"method": "Calculated by the harmonic theory of Allen and Feldman, in r²SCAN+rVV10 without spin, by our plane-wave PAW DFT code. That relaxed the cell's atoms again at its volume, to 0.003 eV/Å, and found its force constants by perturbation theory, at 500 eV and Γ. They were interpolated to 4×4×4 wavevectors, with the long-ranged forces of the Born charges. A mode's diffusivity sums its couplings to the others by the heat flux, and we gave that sum's delta function a Gaussian's standard deviation of 0.96 meV, which is four spacings of the lower half of the modes. The modes have Bose–Einstein statistics, and the structure is frozen at every temperature. Anharmonicity, the long free paths of sound waves, any electrons' heat and a film's interfaces are left out.", "known_error": "It usually reads low, and it failed its check on films. For about 55 bulk oxide glasses at room temperature, it gave a median 0.8 of the measured value, and 0.65 to 1.1 for eight in ten. About a quarter of those were measured as diffusivities, which we multiplied by our own heat capacities. For 19 oxide and nitride films the median was 0.8 too, but that range was 0.5 to 1.6, and it predicted the changes between one laboratory's films no better than assuming none. In–Zn and In–Ga–Zn oxides read 0.45 to 0.75, and no oxide of Hf or Zr could be checked. Other temperatures are nearly unchecked, and the cold values can be much lower still, as Si₃N₄'s was at 100 K.", "cautions": ["Some of these results are doubtful; see the notes after them."], "at_300_k_w_per_m_k": 0.763, "along_x_y_and_z_at_300_k_w_per_m_k": [0.758, 0.765, 0.766], "by_temperature_w_per_m_k": {"100 K": 0.45, "150 K": 0.578, "200 K": 0.664, "250 K": 0.723, "300 K": 0.763, "400 K": 0.81, "500 K": 0.835, "600 K": 0.85}, "notes_on_the_results": {"cautions": ["In this cell, some interpolated modes away from Γ are imaginary, and are left out."]}}, "dielectric_response": {"method": "Perturbation theory in r²SCAN+rVV10 by our DFT code, on a shifted 2×2×2 mesh, with the ions' part from the harmonic modes at Γ. One soft mode can dominate that part in a cell.", "known_error": "These weren't themselves checked against measurements. In 356 oxide cells both constants were a median 2% above those of a method in VASP, whose static constant erred by about 25% against measured oxides. That one was 1.6 to 1.8 times too high for five of nine films with much La or Zr, and only 0.4 to 0.6 of the four highest measured constants, those of Nb₂O₅, SrTa₂O₆, LaLuO₃ and a bismuth borate.", "electronic_dielectric_constant": 4.58, "static_dielectric_constant": 16.4, "mean_born_charges_e": {"In": 3.24, "O": -2.12, "Sn": 3.86, "Zn": 2.15}}, "run_times": ["r²SCAN+rVV10 relaxation, perturbation theory with a field and Allen–Feldman sums in our DFT code (101 atoms): 714 s on 16 vCPUs (AMD EPYC)."]}